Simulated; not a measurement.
{"defect": "Al in place of Hf", "place": "2.7 Å from the electrode's outer plane at interface 1", "stack": "amorphous HfO₂ between TaN(001) electrodes with 4.8 more O per nm²", "series": ["Al in place of the oxide's cation, in a stack of amorphous HfO₂ between TaN(001) electrodes with 4.8 more O per nm², by its depth", "Impurities in place of the oxide's cation at interface 1, in a stack of amorphous HfO₂ between TaN(001) electrodes with 4.8 more O per nm², by the element", "Al in place of the oxide's cation at the interface, for amorphous HfO₂ between electrodes, by the electrode"], "model": "The clean cell has 313 atoms and an area of 126 Å², with sides of 11.2 and 11.2 Å. It repeats the electrode and the oxide with no vacuum, so it's a shorted capacitor with two interfaces, whose outer planes of metal are 19.8 Å apart. The electrode is 5 atomic planes of stoichiometric rock-salt TaN(001). It has r²SCAN's lattice. The oxide has 6 O atoms beyond its formula for each interface. So thin a glass lies partly in layers along the electrodes. The learned potential PET-MAD melted the oxide and cooled it over 19 ps to its bulk's density, with springs that kept the electrode whole and the layers from mixing. r²SCAN took the lowest of 3 such stacks, tried 14 local disturbances on it (none of the last round lowered it by over 0.06 eV), and relaxed its atoms and period. It is one model, and a real interface has many structures. A barrier comes from a straight line through the oxide's inner potentials, extended towards the metal, though in a glass they can bend. ", "method": "Plane-wave PAW DFT, with waves that fade out about a cutoff of 510 eV and end at 561, a shifted 2×2×1 k-mesh and 0.2 eV of Gaussian smearing, extrapolated to none. The meta-GGA r²SCAN relaxed all the atoms. The screened hybrid HSE06, the meta-GGA LAK and the GGA PBEsol are single points on its structures. Each functional's last run had a search for lower electronic states, and a free spin unless a note says otherwise. A hybrid gives the oxide the widest gap of these, and is the least suited to the metal. The learned potential PET-MAD relaxed 15 starts at this site. r²SCAN relaxed 3 of the resulting forms. Before r²SCAN's lowest form was chosen, another learned potential relaxed 64 distortions of the best so far, and r²SCAN relaxed 1 of the new forms that it gave. The lattice is the clean stack's. Every formation energy includes r²SCAN's step to a 4×4×1 mesh, which is −0.04 eV. The oxide's band edges are its bulk's in the same functional, lined up by the potential at its inner atoms. A glass's lie in the tails of its bands. The cell is neutral, so any charge on the defect comes from the electrodes, whose Fermi level sets it. Every value is for this cell's 8.0 × 10¹³ defects per cm², with no correction to a lone defect. Inside the oxide that density favours smaller charges, lowers a positive defect's levels and raises a negative one's. No value has vibrations or temperature.", "known_errors": "Against 10 measured barriers for electrons, in stacks with stoichiometric interfaces, HSE06 was 1.34 eV off on average (42% of their size), mostly too low. That failed our check, as it did no better between like cases than predicting no change. Against 8 measured barriers for electrons, in stacks with oxidised interfaces, HSE06 was 0.80 eV off on average (25% of their size), mostly too low. That failed our check, as it did no better between like cases than predicting no change. A defect's shift of the barrier had the measured sign in 9 of 9 cases in HSE06, as a median over sites, though 7 of those medians were under 0.1 eV. No formation energy or size of a shift was checked. Where this model's barriers differ from a real gate's, a defect inside the oxide can take another charge there, and its energy differs by about its charge times that. In r²SCAN, doubling the cell's area (at one k-point) lowered the formation energies of charged defects inside the oxide by 0.07 to 0.21 eV in HfO₂ (four cases, averaging 3.5% of their mean size) and by 0.4 to 0.5 eV in SiO₂ (three, 23%). It moved two in amorphous Al₂O₃ by −0.1 and +0.7 eV, the second of which had rebuilt the small cell's glass, and two at an interface by up to 0.06 eV. A harder search, from other random starts, agreed within 0.02 eV in 22 of 23 sampled cases, and lowered one O vacancy in a glass by 1.4 eV (23%). Both used only PET-MAD. Further starts from another learned potential lowered 5 of 50 cases by over 0.1 eV, by a median of 0.4 eV (19%) and up to 4.8, and the method says whether this case had those. No search annealed, so a lower form can still be missed, above all in a glass.", "notes": ["In r²SCAN the bonding also changed over 5 Å from the defect (Hf148–O182 and N106–Ta116), which is particular to this model, and the bands' shifts include that dipole."], "conventions": "A formation energy exchanges atoms with fcc Al and hcp Hf. A solid element has its r²SCAN structure and no spin, and a hybrid's energy for a metal is a doubtful zero. Edges and peaks count from the Fermi level, and the near atoms' places from the defect, with z rising through the oxide from interface 1 to 2. The barrier runs from the Fermi level to the oxide's conduction edge. The bands' shift fades towards a far electrode because the two are shorted. The barrier's shift follows that of the bands back to the nearer interface, and a positive one raises the electrode's effective work function. A peak is one in the density of Kohn–Sham states on the oxide's atoms near the defect, between −5 and +2.8 eV, and isn't a charge transition level. An orbital of both spins that lay wholly on those atoms would count as two states.", "the_site_in_the_clean_stack_in_r²SCAN": [{"atom": "Hf194", "bonds_angstrom": ["O 2.02", "O 2.15", "O 2.15", "O 2.16", "O 2.20", "O 2.21", "N 2.49"], "bader_charge": 2.72}], "formation_energy_eV": {"HSE06": 1.91, "LAK": 1.49, "r²SCAN": 1.93, "PBEsol": 2.34}, "electron_barrier_of_the_clean_interface_eV": {"HSE06": 1.71, "LAK": 1.32, "r²SCAN": 1.32, "PBEsol": 1.1}, "shift_of_that_barrier_eV": {"HSE06": 0.1, "LAK": 0.11, "r²SCAN": 0.11, "PBEsol": 0.11}, "agreement_of_the_functionals": {"formation_energy": "the same sign in all, with a spread of 0.85 eV, or 44% of its mean size", "shift_of_the_barrier": "the same sign in all, with a spread of 0.01 eV, or 9% of its mean size"}, "relaxed_structure": {"r²SCAN": {"bonds_angstrom": {"Al314": {"O169": 1.79, "O304": 1.85, "O168": 1.86, "O294": 1.91, "N108": 2.0}}, "new_bonds_between_host_atoms_angstrom": {"Ta109–O290": 2.12, "Hf148–O182": 2.4, "Hf163–O199": 2.49, "Hf163–O303": 2.59, "O170–Hf245": 2.41, "Hf292–O307": 2.51}, "broken_bonds_angstrom": {"Ta88–N108": 3.03, "N106–Ta116": 3.0, "Ta109–N115": 3.03, "O159–Hf239": 3.18, "Hf163–O212": 3.74, "Hf190–O307": 2.98}, "largest_move_of_a_host_atom_angstrom": {"within 5 Å": 0.92, "beyond": 0.46}, "near_atoms_angstrom": {"Al314": [0.0, 0.0, 0.0], "O169": [1.25, 0.97, 0.84], "O304": [0.55, -1.66, -0.59], "O168": [-0.89, -0.39, 1.59], "O294": [-1.78, 0.12, -0.68], "N108": [0.36, 0.64, -1.86], "Ta118": [0.53, -1.35, -2.66], "Hf270": [-2.78, -0.92, 0.83], "O305": [0.23, 3.04, -0.75], "Ta119": [-1.71, 0.3, -2.68], "O290": [2.99, 0.79, -1.05], "Hf239": [2.19, 2.54, -0.44], "Hf163": [2.05, 1.83, 2.42], "O167": [-1.3, 3.01, 1.71], "N114": [-1.5, -1.96, -2.78], "Hf180": [-0.75, -0.89, 3.61], "Ta128": [-0.13, 2.65, -2.72]}}}, "other_minima_without_the_electronic_search": {"r²SCAN": [{"eV_higher": 0.09, "bonded_to": "four O"}, {"eV_higher": 0.19, "bonded_to": "five O"}]}, "electrons": {"HSE06": {"oxide_edges_nearest_the_defect_in_the_clean_stack_eV": {"valence": -3.85, "conduction": 1.7}, "those_edges_as_the_layer_of_defects_shifts_them_eV": {"valence": -3.82, "conduction": 1.73}, "peaks_that_it_adds_in_that_gap": "none found", "bader_electrons_gained_by_the_electrode": -0.41, "bader_charges": {"Al314": 2.56, "O169": -1.46, "O304": -1.46, "O168": -1.48, "O294": -1.43, "N108": -1.75}, "their_changes_from_the_clean_stack": {"O169": -0.18, "O304": -0.1, "O168": -0.1, "O294": -0.06, "N108": 0.09}, "spin_on_the_near_atoms_muB": 0.0, "shift_of_the_oxide's_bands_eV_by_distance_from_that_interface": {"5 Å": 0.03, "7 Å": 0.12, "10 Å": 0.04, "13 Å": 0.05, "16 Å": 0.04}}, "LAK": {"oxide_edges_nearest_the_defect_in_the_clean_stack_eV": {"valence": -3.27, "conduction": 1.31}, "those_edges_as_the_layer_of_defects_shifts_them_eV": {"valence": -3.24, "conduction": 1.34}, "peaks_that_it_adds_in_that_gap": "none found", "bader_electrons_gained_by_the_electrode": -0.42, "bader_charges": {"Al314": 2.58, "O169": -1.47, "O304": -1.47, "O168": -1.48, "O294": -1.44, "N108": -1.8}, "their_changes_from_the_clean_stack": {"O169": -0.18, "O304": -0.1, "O168": -0.1, "O294": -0.06, "N108": 0.11}, "spin_on_the_near_atoms_muB": 0.0, "shift_of_the_oxide's_bands_eV_by_distance_from_that_interface": {"5 Å": 0.04, "7 Å": 0.12, "10 Å": 0.04, "13 Å": 0.05, "16 Å": 0.04}}, "r²SCAN": {"oxide_edges_nearest_the_defect_in_the_clean_stack_eV": {"valence": -3.13, "conduction": 1.31}, "those_edges_as_the_layer_of_defects_shifts_them_eV": {"valence": -3.1, "conduction": 1.35}, "peaks_that_it_adds_in_that_gap": "none found", "bader_electrons_gained_by_the_electrode": -0.39, "bader_charges": {"Al314": 2.58, "O169": -1.45, "O304": -1.44, "O168": -1.46, "O294": -1.41, "N108": -1.73}, "their_changes_from_the_clean_stack": {"O169": -0.19, "O304": -0.1, "O168": -0.11, "O294": -0.06, "N108": 0.08}, "spin_on_the_near_atoms_muB": 0.0, "shift_of_the_oxide's_bands_eV_by_distance_from_that_interface": {"5 Å": 0.03, "7 Å": 0.12, "10 Å": 0.04, "13 Å": 0.05, "16 Å": 0.04}}, "PBEsol": {"oxide_edges_nearest_the_defect_in_the_clean_stack_eV": {"valence": -2.8, "conduction": 1.1}, "those_edges_as_the_layer_of_defects_shifts_them_eV": {"valence": -2.76, "conduction": 1.13}, "peaks_that_it_adds_in_that_gap": "none found", "bader_electrons_gained_by_the_electrode": -0.37, "bader_charges": {"Al314": 2.52, "O169": -1.4, "O304": -1.39, "O168": -1.41, "O294": -1.36, "N108": -1.65}, "their_changes_from_the_clean_stack": {"O169": -0.2, "O304": -0.11, "O168": -0.11, "O294": -0.07, "N108": 0.07}, "spin_on_the_near_atoms_muB": 0.0, "shift_of_the_oxide's_bands_eV_by_distance_from_that_interface": {"5 Å": 0.04, "7 Å": 0.12, "10 Å": 0.04, "13 Å": 0.05, "16 Å": 0.03}}}, "run_times": ["search of the defect's forms with the learned potential PET-MAD (313 atoms): 297 s on 16 vCPUs (Intel Xeon).", "relaxation with r²SCAN, 5 runs (313 atoms): 172 to 2,584 s each on 32 vCPUs (AMD EPYC, Intel Xeon).", "single point with r²SCAN, 4 runs (313 atoms): 462 to 3,173 s each on 32 vCPUs (AMD EPYC, AMD EPYC 9755, Intel Xeon).", "relaxations with a learned potential, and not DFT (313 atoms): 13 s on one shared H100.", "relaxation with r²SCAN (313 atoms): 52 s on one H100.", "single point with HSE06 (313 atoms): 318 s on one H200.", "single point with HSE06 (313 atoms): 439 s on one H100.", "single point with LAK, 2 runs (313 atoms): 1,444 to 5,252 s each on 32 vCPUs (AMD EPYC, Intel Xeon).", "single point with PBEsol, 2 runs (313 atoms): 758 to 1,455 s each on 32 vCPUs (AMD EPYC)."]}